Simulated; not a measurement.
{"formula": "MnRhPuO6", "space_group": "C2/c", "property": "magnetic ground state among collinear orders", "method": {"name": "r²SCAN+U (U = 1.7 eV on Mn)", "program": "dft", "known_error": "On oxides and halides with a U in our tests, it told rightly whether a magnet has a net moment or is an antiferromagnet in 158 of 184, missed measured ordered moments by 0.3 μB on average, and gave an order to 10 of 11 that really have none."}, "notes": ["The moments are spins alone, and a site's is that within a sphere whose radius is about 0.4 of its atom's shortest bond.", "A label such as O1 counts that element's sites, in the structure's order.", "The values with spin–orbit coupling rest on a further run, with no atom moved and the spins started along c. All the others leave it out. A small change in an actinide's spin doesn't show that the coupling matters little.", "A partly filled 5f shell has several states in r²SCAN, and a calculation can end in one that is up to 0.1 eV per atom above the lowest, with another gap and another ranking of the magnetic orders.", "The moments on plutonium are the spins alone, without the orbital moment, which opposes the spin and is usually as large or larger. The real moments on plutonium, and their order, may be quite different, or they may vanish.", "The fillings of the 5f orbitals in these states weren't compared, so some of the difference between them may not be a coupling of the spins.", "r²SCAN puts the filled 5f levels of plutonium too high and the empty ones too low, so the real gap may be much wider than r²SCAN's, as it was by 1.5 to 2 eV in our tests of three dioxides.", "With a U, an order of the d orbitals can distort a crystal far more than it really does."], "caution": "Some of these results are doubtful; see the notes after them.", "structure": {"cell": {"a": 5.235, "b": 8.702, "c": 9.059, "beta": 92.46}, "sites": [["Mn", "4a", 0, 0, 0], ["Rh", "4e", 0, 0.327, 0.25], ["Pu", "4e", 0, 0.6634, 0.25], ["O", "8f", 0.1457, 0.1617, 0.1214], ["O", "8f", 0.1526, 0.4933, 0.1285], ["O", "8f", 0.1684, 0.1641, 0.6271]], "relaxed_in": "r²SCAN+U (U = 1.7 eV on Mn)", "starting_structure": "a calculated one from the Alexandria database"}, "values": {"magnetic_order": "ferromagnetic", "kind_of_order_is_decided_in_this_method": true, "net_moment_μB_per_formula_unit": 6.0, "magnetisation_T": 0.68, "site_moments_μB": {"Mn": 3.41, "Rh": -0.11, "Pu": 2.34, "O1": -0.07, "O3": -0.12, "O2": -0.14}, "with_spin_orbit": {"sizes_of_spin_moments_μB": {"Mn": 3.41, "Pu": 2.12}, "net_spin_moment_μB_per_formula_unit": 5.88}, "without_it_on_the_same_k_points": {"sizes_of_spin_moments_μB": {"Mn": 3.41, "Pu": 2.34}, "net_spin_moment_μB_per_formula_unit": 6.0}, "list_of_orders": [{"order": "parallel spins", "energy_meV_per_magnetic_atom": 0}, {"order": "spins opposed in none of the Mn–Pu pairs at 3.67 Å, all at 3.70 Å and all of the Mn–Mn pairs at 5.08 Å", "energy_meV_per_magnetic_atom": 25}, {"order": "spins opposed in all of the Mn–Pu pairs at 3.67 Å, half at 3.70 Å and half of the Mn–Mn pairs at 5.08 Å", "energy_meV_per_magnetic_atom": 27}, {"order": "Mn opposed to Pu (spins opposed in all of the Mn–Pu pairs at 3.67 Å, all at 3.70 Å and none of the Mn–Mn pairs at 5.08 Å)", "energy_meV_per_magnetic_atom": 67}]}, "ground_state": {"method": "r²SCAN+U", "program": "dft", "energy_above_hull_meV_per_atom": 158}, "notes_on_the_results": {"notes": ["By their coarse meshes of k-points, the list's energies can be several meV off.", "The crystal's relaxation began in space group P-31c with 18 atoms in the primitive cell, and didn't keep that symmetry.", "This is the lowest state found from ten collinear starts. The list's distances and energies, per Mn or Pu atom, are from rougher runs with fewer k-points, on the structure relaxed from parallel spins. With the two compared states relaxed and with the full k-points, the best other state lies 24 meV per Mn or Pu atom higher. The list leaves out further states, from +28 up.", "The electrons with a U may settle in several states, and this is the lowest that a search found in this cell. The orbitals with a U have less symmetry than the starting structure, and the atoms were free to follow."]}}